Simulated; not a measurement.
{"formula": "Cm(NO3)(SO4)·3H2O", "space_group": "P2_1/m", "property": "band gap", "method": {"name": "HSE06, without phonons or spin–orbit coupling, but for the values that name the coupling", "program": "dft", "known_error": "We have no test on such magnets, and in our tests on four magnetic dioxides of actinides HSE06 missed the measured gap by 0.3 eV on average."}, "notes": ["The nitrate ion also absorbs light near 4.1 eV, by an excitation within the ion, which a band gap leaves out (in water at 303 nm: Holliman et al., 2017, Sci. Rep. 7, 11105).", "That is with the moments along c, and is only an estimate, since a magnet's band edges may be other states in the two methods.", "Coordinates of k are in the reciprocal axes of the conventional cell.", "The remaining notes are on the crystal's structure and ground state.", "Nearly all the compounds of Cm from which the hull is built are copies of like elements' compounds, so a missing competing phase is likelier than usual.", "r²SCAN+rVV10 can choose the wrong magnetic order, or give one to a crystal that really has none."], "caution": "The crystal's structure or ground state is in some doubt; see the notes after the results.", "structure": {"cell": {"a": 6.078, "b": 6.947, "c": 8.866, "beta": 93.8}, "sites": [["N", "2e", 0.1775, 0.25, 0.023], ["H", "4f", 0.025, 0.0508, 0.2722], ["H", "4f", 0.102, 0.5847, 0.4054], ["H", "4f", 0.2773, 0.636, 0.0573], ["Cm", "2e", 0.3482, 0.25, 0.7117], ["S", "2e", 0.4999, 0.25, 0.3813], ["O", "2e", 0.079, 0.25, 0.1398], ["O", "2e", 0.2773, 0.25, 0.4416], ["O", "2e", 0.6814, 0.25, 0.8833], ["O", "2e", 0.6573, 0.25, 0.518], ["O", "4f", 0.0248, 0.0487, 0.6612], ["O", "4f", 0.2283, 0.0953, 0.9592], ["O", "4f", 0.4735, 0.578, 0.7127]], "relaxed_in": "r²SCAN+rVV10", "starting_structure": "a guess, made by putting other elements into another crystal's structure, with its cell estimated from like compounds, by learned potentials and a fit to DFT's volumes"}, "values": {"band_gap_eV": 5.09, "gap_type": "indirect", "valence_top_at": "zone-boundary point k = (0.5, 0.5, 0)", "conduction_bottom_at": "zone-boundary point k = (0, 0, 0.5)", "least_direct_gap_eV": 5.13, "least_direct_gap_at": "zone-boundary point k = (0, 0, 0.5)", "band_gap_with_spin_orbit_eV": 4.37}, "ground_state": {"method": "r²SCAN+rVV10", "program": "dft", "energy_above_hull_meV_per_atom": 0, "band_gap_eV": 3.4, "band_gap_with_spin_orbit_eV": 2.68, "magnetic_order": "antiferromagnetic", "kind_of_order_is_decided_in_this_method": false}, "notes_on_the_results": {"notes": ["The gap with spin–orbit coupling is HSE06's, less the 0.72 eV that the coupling takes from the gap in r²SCAN+rVV10 on this structure.", "The remaining notes are on the crystal's structure and ground state.", "The magnetic order is undecided, since the lowest states are too close to rank with confidence.", "The gap depends on the order: in r²SCAN+rVV10 and on the same k-points, another state, with a net moment of 7.0 μB per formula unit, has a gap that is 0.07 eV narrower."]}, "run_times": {"this_property": ["HSE06 single point with band energies (38 atoms, 18 k-points, bands at 6 k-points, spin-polarised): 3.5 min on 16 vCPUs (AMD EPYC)."]}}